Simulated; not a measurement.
{"formula": "Rb2VI5", "space_group": "Cm", "property": "relaxed structure and formation energy", "method": {"name": "r²SCAN+U+rVV10 (U = 1 eV on V)", "program": "our DFT code", "known_error": "On oxides and halides with a U in our tests, it missed measured formation enthalpies by 0.03 eV per atom and volumes by 2% on average. Its competing phases and elements may have used any of our builds. Put on one zero, their energies agreed within 0.13 meV per atom in nine of ten, but about one magnetic run in fifty ended in another state."}, "notes": ["The values with spin–orbit coupling rest on a further run, with no atom moved and the spins started along c. All the others leave it out. In our tests on six compounds, our DFT code and VASP differed by 0.01 eV per atom on average in the coupling's effect on the formation energy.", "The hull is built from a list of measured and predicted phases of these elements, in the same method. Most of those were relaxed by a learned potential and then loosely by DFT, which in a few left the potential's cell as it was.", "The energies of the metals with a U, and of O₂, F₂ and Cl₂, each have a shift that is fitted to measured formation enthalpies.", "A label such as I1 counts that element's sites, in the structure's order.", "The formation energy is relative to bcc Rb, V's fitted energy and solid I₂.", "Our list of phases has no other structure of this formula, so none was compared.", "Its gap is called direct or indirect in the zone of the magnetic cell, which is twice as large as the crystal's primitive cell and folds its bands.", "In our tests on five chlorides and bromides, the gap in r²SCAN with a U was up to 1.5 eV too narrow.", "r²SCAN+U+rVV10 can choose the wrong magnetic order, or give one to a crystal that really has none."], "caution": "Some of these results are doubtful; see the notes after them.", "values": {"formation_energy_eV_per_atom": -1.093, "energy_above_hull_meV_per_atom": 65, "band_gap_eV": 1.05, "gap_is_direct": true, "least_direct_gap_eV": 1.05, "density_g_per_cm3": 3.98, "volume_Å3_per_atom": 44.7, "magnetic_order": "antiferromagnetic", "kind_of_order_is_decided_in_this_method": true, "net_moment_μB_per_formula_unit": 0.0, "formation_energy_with_spin_orbit_eV_per_atom": -1.08, "band_gap_with_spin_orbit_eV": 0.99, "dimensions_of_bonding": 3, "is_polar": true, "nearest_neighbours_Å": {"V–I": 2.57, "Rb–I": 3.73}, "neighbours": {"Rb": "9 I at 3.73 to 4.25 Å [1 more I at 4.53 Å]", "V": "5 I at 2.57 to 2.81 Å [VI₅ square pyramid]", "I1": "1 V at 2.57 Å and 2 Rb at 3.93 Å", "I2": "1 V at 2.69 Å and 4 Rb (2 at 3.73 and 2 at 4.25 Å)", "I3": "1 V at 2.68 Å and 4 Rb (2 at 3.83 and 2 at 4.08 Å)", "I4": "1 V at 2.81 Å and 4 Rb at 3.76 to 4.06 Å"}, "lowest_mixture_of_other_formulas": [{"formula": "RbI", "space_group": "Fm-3m", "share_of_atoms": 0.375, "formation_energy_eV_per_atom": -1.71, "structure_is_from": "the Materials Project"}, {"formula": "VI2", "space_group": "P-3m1", "share_of_atoms": 0.375, "formation_energy_eV_per_atom": -0.774, "structure_is_from": "the Materials Project"}, {"formula": "RbI3", "space_group": "Pnma", "share_of_atoms": 0.25, "formation_energy_eV_per_atom": -0.905, "structure_is_from": "the Materials Project"}], "energy_above_that_mixture_meV_per_atom": 65}, "structure": {"cell": {"a": 10.12, "b": 12.089, "c": 7.614, "beta": 129.84}, "sites": [["Rb", "4b", 0, 0.2381, 0], ["V", "2a", 0.4541, 0, 0.4878], ["I", "2a", 0.1847, 0, 0.4543], ["I", "2a", 0.3333, 0, 0.0544], ["I", "2a", 0.7222, 0, 0.9376], ["I", "4b", 0.4809, 0.2313, 0.4927]], "relaxed_in": "r²SCAN+U+rVV10 (U = 1 eV on V)", "before_relaxation": {"source": "a calculated one from the Alexandria database", "space_group": "Cm", "cell": {"a": 10.838, "b": 12.898, "c": 7.61, "beta": 130.26}, "sites": [["Rb", "4b", 0, 0.2337, 0], ["V", "2a", 0.4586, 0, 0.4696], ["I", "2a", 0.1942, 0, 0.4158], ["I", "2a", 0.4181, 0, 0.088], ["I", "2a", 0.7371, 0, 0.8975], ["I", "4b", 0.465, 0.2197, 0.4723]]}}, "notes_on_the_results": {"notes": ["DFT reaches this structure both by itself and after a learned potential has taken the relaxation's first steps. No distortion of lower symmetry was looked for, except any that an order of spins or orbitals brings, so the crystal may be unstable against one.", "The crystal's relaxation moved far from the starting structure.", "Occupations of the d shells' natural orbitals, out of 1 for each spin, with U = 1 eV on V: V, majority 0.99 × 2, 0.38, 0.30, 0.26 and minority 0.24, 0.19, 0.12, 0.06, 0.05.", "The electrons with a U may settle in several states, and this is the lowest that a search found in this cell."]}, "run_times": {"relaxation_and_ground_state": ["The learned potential PET-OMat, first guess at the structure, which DFT may not use (8 atoms): 12 s on 4 vCPUs (AMD EPYC).", "Our DFT code, r²SCAN+U+rVV10 single point, 12 runs: from 23 s (16 atoms, 8 k-points, spin-polarised, light settings) to 46 s (8 atoms, 3×3×3 k-mesh, spin-polarised) on 4 vCPUs (Intel Xeon), summing to 6.7 min.", "Our DFT code, r²SCAN+U+rVV10 single point, 12 runs (spin-polarised): from 14 s (8 atoms, 60 k-points, light settings) to 30 s (8 atoms, 128 k-points) on 16 vCPUs (Intel Xeon), summing to 4.1 min.", "Our DFT code, r²SCAN+U+rVV10 search for the lowest filling of the orbitals, 3 runs (spin-polarised, light settings): from 52 s (16 atoms, 4 k-points) to 1.7 min (8 atoms, 8 k-points) on 4 vCPUs (Intel Xeon), summing to 3.8 min.", "Our DFT code, r²SCAN+U+rVV10 relaxation, 7 runs (spin-polarised): from 12 s (8 atoms, 3×3×3 k-mesh, 2 steps) to 93 s (16 atoms, 64 k-points, 4 steps) on 16 vCPUs (Intel Xeon), summing to 4.5 min.", "Our DFT code, r²SCAN+U+rVV10 single point with band energies, 3 runs (16 atoms, spin-polarised): from 18 s (8 k-points, bands at 9 k-points) to 1.7 min (64 k-points, bands at 53 k-points) on 16 vCPUs, summing to 2.8 min.", "Our DFT code, r²SCAN+U+rVV10+SOC single point with band energies (16 atoms, 8 k-points, bands at 9 k-points): 1.7 min on 16 vCPUs (Intel Xeon).", "Together these used 4.2 vCPU-hours."]}}